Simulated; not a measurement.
{"formula": "NaY(IO3)4", "space_group": "Cc", "property": "orbital make-up of the electronic states", "method": {"name": "r²SCAN+rVV10, with Löwdin's projections of the states", "program": "our DFT code", "known_error": "In our tests on 61 crystals, our DFT code and VASP agreed within 0.05 eV on a centre and 1 point on a share nine times in ten, but another choice of orbitals often changes a share by 10 to 60% of itself, and typically moves a centre by 0.1 eV, or by 0.3 for an early metal's d and 0.7 for a metal's p."}, "notes": ["Our DFT code projects the states on free atoms' orbitals, made orthogonal by Löwdin's method, and our own script averages over energy, so counts and shares are approximate.", "A shell's centre is the mean energy of the middle 80% of its filled states, over all its element's atoms, and its marks are the means around their 10% and 90% points. Its count includes its share of the bonds, so a formally empty shell has one too.", "What a shell has below the lowest energy that is counted, as in the 2s bands of N, O and F, is left out, so its count can be short.", "Energies are from the valence-band top, and states are counted down to −12 eV. A shell may have gaps between its marks, so its centre is a mean and needn't be a level. Weight in a distant band can pull a mark far out, and the centre too.", "The shares of the highest filled and the lowest empty state are means over any states that are degenerate with them. Those within 0.3 eV can differ, since a flatter band nearby can outweigh that state.", "The rest of the states lies in shells that aren't named, such as most elements' outer s, or in no orbital, as between the atoms. Most metals' empty p shells aren't projected on, so their neighbours' counts and shares take in part of that weight.", "The d shell of Y is wide enough to take in part of the neighbours' states, so its weight in the filled states can be too high.", "These states are calculated without spin–orbit coupling, which would split I 5p.", "The remaining notes are on the crystal's structure and ground state.", "The gap in r²SCAN+rVV10 is typically 20 to 30% too narrow, by our tests."], "structure": {"cell": {"a": 31.014, "b": 5.516, "c": 12.486, "beta": 91.02}, "sites": [["Na", "4a", 0.0004, 0.231, -0.0031], ["Na", "4a", 0.0747, 0.2767, 0.4049], ["Y", "4a", 0.1635, 0.1905, 0.7986], ["Y", "4a", 0.46, 0.2882, 0.7945], ["I", "4a", 0.0445, 0.2538, 0.752], ["I", "4a", 0.1019, 0.1994, 0.0916], ["I", "4a", 0.1828, 0.2967, 0.5063], ["I", "4a", 0.242, 0.2601, 0.2014], ["I", "4a", 0.2807, 0.1792, 0.9304], ["I", "4a", 0.3436, 0.3093, 0.6593], ["I", "4a", 0.3823, 0.2465, 0.3856], ["I", "4a", 0.439, 0.1941, 0.0884], ["O", "4a", 0.0148, 0.4971, 0.8158], ["O", "4a", 0.0228, 0.0138, 0.8377], ["O", "4a", 0.0638, 0.4481, 0.0955], ["O", "4a", 0.0627, 0.0192, 0.5462], ["O", "4a", 0.0936, 0.3273, 0.83], ["O", "4a", 0.1056, 0.1048, 0.2325], ["O", "4a", 0.1463, 0.0906, 0.4331], ["O", "4a", 0.1507, 0.3327, 0.6264], ["O", "4a", 0.1616, 0.4291, 0.9476], ["O", "4a", 0.1963, 0.0579, 0.1715], ["O", "4a", 0.2146, 0.469, 0.2897], ["O", "4a", 0.2303, 0.0541, 0.8748], ["O", "4a", 0.2386, 0.4355, 0.0778], ["O", "4a", 0.2835, 0.0038, 0.5506], ["O", "4a", 0.3056, 0.4714, 0.7419], ["O", "4a", 0.3164, 0.0057, 0.8455], ["O", "4a", 0.3424, 0.5002, 0.5414], ["O", "4a", 0.3848, 0.054, 0.5044], ["O", "4a", 0.3926, 0.4381, 0.7219], ["O", "4a", 0.4076, 0.0387, 0.2921], ["O", "4a", 0.4305, 0.4279, 0.417], ["O", "4a", 0.461, 0.0914, 0.6358], ["O", "4a", 0.4708, 0.1717, 0.9691], ["O", "4a", 0.4749, 0.4021, 0.1635]], "relaxed_in": "r²SCAN+rVV10", "starting_structure": "a measured one from the Crystallography Open Database"}, "values": {"filled_shells": {"Y 4d": {"electrons_per_atom": 1.1, "centre_eV": -3.39, "lower_mark_eV": -6.9, "upper_mark_eV": -1.2}, "I 5p": {"electrons_per_atom": 2.2, "centre_eV": -5.08, "lower_mark_eV": -7.2, "upper_mark_eV": -2.2}, "O 2p": {"electrons_per_atom": 4.9, "centre_eV": -2.32, "lower_mark_eV": -5.6, "upper_mark_eV": -0.6}}, "shares_within_0.3_eV_of_the_valence_band_top_percent": {"O 2p": 82, "I 5p": 7, "the rest": 11}, "shares_within_0.3_eV_of_the_conduction_band_bottom_percent": {"I 5p": 53, "O 2p": 30, "Y 4d": 2, "the rest": 15}, "shares_of_the_highest_filled_state_percent": {"O 2p": 83, "I 5p": 6, "the rest": 11}, "shares_of_the_lowest_empty_state_percent": {"I 5p": 53, "O 2p": 30, "Y 4d": 1, "the rest": 17}}, "ground_state": {"method": "r²SCAN+rVV10", "program": "our DFT code", "energy_above_hull_meV_per_atom": 0, "magnetic_order": "none"}, "run_times": {"this_property": ["Our DFT code, r²SCAN+rVV10 single point with density of states (72 atoms, 75 k-points, 500-point k-mesh for the density of states): 50 min on 16 vCPUs (Intel Xeon)."]}}